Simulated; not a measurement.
{"formula": "Li2Te", "space_group": "Fm-3m", "property": "relaxed structure and ground state", "method": {"name": "rev-vdW-DF2", "program": "VASP 6.6.1", "in_general": "The crystal is relaxed with density functional theory in VASP, a plane-wave PAW code, using rev-vdW-DF2, a nonlocal van der Waals functional, with spin. DFT starts from a learned potential's guess (PET-MAD or PET-OMat) where that lies near the starting structure, and from the starting structure too where the guess goes far. A few collinear magnetic orders are tried wherever a moment survives, and the relaxation keeps the starting symmetry unless such an order lowers it. All this is at 0 K, for perfectly ordered crystals, without zero-point energy, spin–orbit coupling or a Hubbard U. VASP gives the energies, forces and stresses, and our own optimiser moves the atoms and the cell, with the stress corrected for the finite cutoff.", "caveats": ["Spin–orbit coupling, which is left out, may narrow this gap. In our tests on 257 tellurides, pooled over methods from PBE and r²SCAN to hybrids and G₀W₀, it took 0.2 eV off the gap in the median, and up to 0.6."]}, "structure": {"cell": {"a": 6.49}, "sites": [["Li", "8c", 0.25, 0.25, 0.25], ["Te", "4a", 0, 0, 0]], "relaxed_in": "rev-vdW-DF2", "starting_structure": "a measured one from the Crystallography Open Database", "before_relaxation": {"space_group": "Fm-3m", "cell": {"a": 6.504}, "sites": [["Li", "8c", 0.25, 0.25, 0.25], ["Te", "4a", 0, 0, 0]]}}, "values": {"volume_Å3_per_atom": 22.78, "density_g_per_cm3": 3.44, "formation_energy_eV_per_atom": -1.06, "band_gap_eV": 2.46, "least_direct_gap_eV": 3.16, "magnetic_order": "none"}, "measured": ["Measured at an unlisted temperature: a = 6.504 Å (Zintl et al., Zeitschrift für Elektrochemie und angewandte physikalische Chemie 40, 588, 1934; COD 1010875). Cells that old were often given in kX units, and so may be 0.2% too short. The relaxed volume is 0.6% smaller."], "notes_on_the_results": {"notes": ["Relaxed Li₂Te: space group Fm-3m, 3 atoms in the primitive cell, 22.78 Å³ per atom, 3.44 g/cm³", "Neighbours: Li has 4 Te at 2.81 Å [LiTe₄ tetrahedron]. Te has 8 Li at 2.81 Å [TeLi₈ cube]. The shortest Li–Li distance is 3.24 Å.", "Formation energy: −1.060 eV per atom, from bcc Li (space group Im-3m) and trigonal Te (space group P3_121).", "Magnetism: no moments survive from a start with parallel spins.", "Band gap (rev-vdW-DF2): 2.46 eV, indirect, from Γ to X. The least direct gap is 3.16 eV, at Γ. Spin–orbit coupling, which is left out, may narrow this gap. In our tests on 257 tellurides, pooled over methods from PBE and r²SCAN to hybrids and G₀W₀, it took 0.2 eV off the gap in the median, and up to 0.6."]}, "run_times": {"this_calculation": ["VASP, rev-vdW-DF2 single point, 2 runs (3 atoms): 12 s (7×7×7 k-mesh) and 17 s (4×4×4 k-mesh, spin-polarised, light settings) on 16 vCPUs.", "The learned potential PET-OMat, finite-difference Hessian to precondition DFT's relaxation (3 atoms): 10 s on 4 vCPUs (AMD EPYC).", "VASP, rev-vdW-DF2 relaxation (3 atoms, 4×4×4 k-mesh, 2 steps): 13 s on 16 vCPUs (AMD EPYC).", "VASP, rev-vdW-DF2 single point with band energies (3 atoms, 5×5×5 k-mesh, bands at 65 k-points): 23 s on 16 vCPUs (Intel Xeon).", "Together these used 18 vCPU-minutes."]}}